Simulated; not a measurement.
{"formula": "Ba2ZnO3", "space_group": "C2/c", "property": "point defect", "of": {"defect": "Cl on O's site", "site": ["O", "8f", 0.1818, 0.3297, 0.8669]}, "method": {"name": "HSE06 supercell at one k-point, with the atoms held where r²SCAN left them after a search in PBEsol, and corrected for its size", "program": "VASP 6.6.1, with our DFT code for the band gap and the permittivities, and pydefect 0.10.1 for the correction", "known_error": "Twenty donors' levels were 0.13 eV from measured ones on average, but the eight deeper than 0.1 eV were 0.3 off and the worst 1.2."}, "notes": ["Only the nearest neighbours are listed, so longer bonds may be left out.", "The remaining notes are on the crystal's structure and ground state.", "The gap in r²SCAN is typically 20 to 30% too narrow, by our tests."], "caution": "Some of these results are doubtful; see the notes after them.", "structure": {"cell": {"a": 5.849, "b": 11.374, "c": 12.585, "beta": 93.29}, "sites": [["Ba", "8f", 0.2336, 0.2051, 0.3474], ["Ba", "8f", 0.2409, 0.1037, 0.925], ["Zn", "8f", 0.2294, 0.4983, 0.8362], ["O", "4e", 0, 0.003, 0.25], ["O", "4e", 0, 0.4063, 0.25], ["O", "8f", 0.1818, 0.3297, 0.8669], ["O", "8f", 0.2271, 0.0985, 0.5352]], "relaxed_in": "r²SCAN", "starting_structure": "a measured one from the Crystallography Open Database"}, "values": {"host_band_gap_eV": 4.41, "stable_charges": null, "transition_levels": [{"charges": "+1/-1", "above_valence_band_eV": null, "below_conduction_band_eV": null}]}, "ground_state": {"method": "r²SCAN", "program": "our DFT code", "energy_above_hull_meV_per_atom": 0, "magnetic_order": "none"}, "notes_on_the_results": {"notes": ["Charges from +1 to −1 were calculated, in a supercell of 72 atoms whose images lie 10.5 Å apart. There, at one mean-value k-point, away from Γ, VASP relaxed eleven defect structures with PBEsol, and then, with r²SCAN, the best at each charge that the defect held. A relaxation stops, often at its first step in the second functional, once it is predicted to gain under 4 meV more in the first or 8 meV in the second, and that gain is counted. One that runs out of steps may have up to 50 meV left. The size correction (after Kumagai and Oba) uses a static permittivity of 17 to 22 by axis. Of three sites it is on the one that is lowest at a charge of +1, by 0.19 and 0.33 eV in PBEsol. Its other charges were started only there, and on another site its levels may differ. Of the four sites that O has, only three were calculated.", "VASP then ran HSE06 on two of the defect's structures and on the perfect cell, with the atoms held. Those are the states that were stable in r²SCAN or might become so, and the hybrid hasn't tested any other charge. The valence-band top is the perfect cell's highest level, moved by r²SCAN's step from its k-point to the true top, and the gap of 4.4 eV is HSE06's by our DFT code.", "As the Fermi level rises through the gap, the defect's charge seems to go from +1 to −1. (+1/−1) isn't settled: at a charge of 0, the search for a trapped electron found only one that has at most a quarter of its orbital on any one atom, and whose depth this method can't give. Such a carrier can still be a small polaron that one atom shares with its neighbours. By r²SCAN or r²SCAN+rVV10, with the self-interaction taken out, most that we examined had over two thirds of their orbital on seven atoms. Whatever that state's energy, the charges +1 and −1 cross 3.91 eV above the valence-band top and 0.50 eV below the conduction-band bottom, so the donor level is at least that deep. The charge of −1 may not be stable at all, since the state at a charge of 0 may lie lower.", "Counting from the valence-band top, the study from r²SCAN's energies, in the same gap, has (+1/−1) unsettled at 3.93 eV.", "At a charge of +1, it has 1 Zn at 2.36 Å and 4 Ba at 2.93 to 3.03 Å, where O had 1 Zn at 1.98 Å and 4 Ba at 2.65 to 2.80 Å. At a charge of −1, it has 1 Zn at 2.58 Å and 5 Ba at 2.80 to 3.09 Å, where O had 1 Zn at 1.98 Å and 4 Ba at 2.65 to 2.80 Å, and lies 0.3 Å off the site, and one O atom has moved 1.0 Å away from the defect's site.", "HSE06 often makes so wide a gap too narrow, by a few tenths of an eV or, in the widest, by over 2 eV, so levels may lie further from one edge or both than is given, and one just inside the true gap may be missed."]}, "run_times": {"this_property": ["Our DFT code, r²SCAN single point (24 atoms, 24 k-points): 13 s on 4 vCPUs (AMD EPYC).", "Our DFT code, HSE06 single point with band energies (24 atoms, 20 k-points, bands at 1 k-point): 2.6 min on 16 vCPUs (AMD EPYC).", "Our DFT code, r²SCAN single point with band energies (24 atoms, 50 k-points, bands at 4 k-points): 10 s on 16 vCPUs (AMD EPYC).", "Our DFT code, r²SCAN DFPT Γ-point phonons, permittivity and Born charges with their ground state (24 atoms, 24 k-points, further k-points of its own for the field's response): 72 s on 16 vCPUs (AMD EPYC).", "pydefect, finite-size charge corrections, 16 runs: 2 to 3 s each on 4 vCPUs, summing to 35 s.", "Its runs, timed or not, include those on the perfect crystal, and the semilocal search for the defect's structures."]}}